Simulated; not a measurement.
{"formula": "La3EuO4Cl4", "space_group": "Pmm2", "property": "Bader charges", "method": {"name": "r²SCAN, with Bader's analysis of the density", "program": "our DFT code", "known_error": "In our tests on over 100 crystals, our DFT code's and VASP's mean charges of an element differed by 0.01 e in the median, and by about 0.3 e at most, in perchlorates, where our DFT code's match a calculation with all the electrons."}, "notes": ["A Bader charge is not an oxidation state: in a salt it's usually smaller, and in an alloy it also counts how the atoms share the space.", "Our own script averages the atoms' charges, and gives any maximum of the density on a bond between two like atoms of a non-metal or metalloid to those atoms.", "The remaining notes are on the crystal's structure and ground state.", "r²SCAN puts Eu's filled 4f levels too high, which narrows the gap of a compound of divalent Eu or closes it, and its volume can be 5% too small. It also binds trivalent Eu too weakly, by about 0.6 eV for each Eu atom beyond its usual error, in our test against measurement.", "Beside the open 4f shell of trivalent Ce, Eu or Yb, the gap in r²SCAN usually opens at the 4f levels, and was 4 to 8 times too narrow in our tests on five oxides.", "r²SCAN can choose the wrong magnetic order, or give one to a crystal that really has none."], "caution": "The crystal's structure or ground state is in some doubt; see the notes after the results.", "structure": {"cell": {"a": 4.076, "b": 8.146, "c": 6.937}, "sites": [["La", "1a", 0, 0, 0], ["La", "2h", 0.5, 0.2521, 0.3536], ["Eu", "1b", 0, 0.5, 0.0108], ["O", "1c", 0.5, 0, 0.177], ["O", "1d", 0.5, 0.5, 0.1748], ["O", "2g", 0, 0.2555, 0.1759], ["Cl", "1a", 0, 0, 0.5452], ["Cl", "1b", 0, 0.5, 0.5513], ["Cl", "2h", 0.5, 0.2538, 0.8115]], "relaxed_in": "r²SCAN", "starting_structure": "a guess, made by putting other elements into another crystal's structure, and relaxing or resizing it with learned potentials"}, "values": {"mean_charges_e": {"La": 2.13, "Eu": 2.07, "O": -1.33, "Cl": -0.79}, "mean_basin_volumes_Å3": {"La": 18.9, "Eu": 16.3, "O": 12.7, "Cl": 26.6}}, "ground_state": {"method": "r²SCAN", "program": "our DFT code", "energy_above_hull_meV_per_atom": 7, "magnetic_order": "ferromagnetic", "kind_of_order_is_decided_in_this_method": false}, "notes_on_the_results": {"notes": ["The remaining notes are on the crystal's structure and ground state.", "Its Eu has a moment of about 6 μB, which marks it as trivalent, or nearly so. The real trivalent ion has no moment in its ground state, since its orbital moment, which is left out here, cancels its spin. r²SCAN also puts its one empty majority-spin 4f level at or just above the Fermi level, which closes any real gap or makes it far too narrow.", "The magnetic order is undecided, since the lowest states are too close to rank with confidence."]}, "run_times": {"this_property": ["Our DFT code, r²SCAN single point with Bader charges (12 atoms, 200 k-points, spin-polarised): 56 s on 16 vCPUs (Intel Xeon)."]}}